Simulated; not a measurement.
{"formula": "Ce12Re5C15", "space_group": "P-62m", "property": "electric field gradients and quadrupole couplings", "method": {"name": "r²SCAN", "program": "dft", "known_error": "In our tests on 74 crystals, none a known magnet or with a U, 83 quadrupole couplings lay typically 10% from the measured ones, but small ones can be far off, and in four salts with nearly degenerate d orbitals Fe's Mössbauer splittings were mostly 1.6 to 3 times too large."}, "notes": ["The gradients are for atoms at rest. Vzz is the tensor's principal value of largest size. A coupling is the size of eQVzz/h, for the isotope's tabulated quadrupole moment Q (Stone, IAEA, INDC(NDS)-0833, 2021). A site's number counts its element's sites in the structure's order. The gradients are calculated with harder PAW data than usual, which can change the gradients at elements other than Re by about a tenth.", "Spin–orbit coupling is left out, which can move the gradients at and beside Ce and Re. In our tests it moved some heavy elements' by next to nothing, and Bi's in Bi₂Se₃ by over half.", "The gradients are those of the magnetic state, whose order, uneven filling of the orbitals or slight distortion can give a site a gradient or an asymmetry that the structure's symmetry forbids. Where it makes a site's atoms differ, the largest is given. An NQR line leaves out the hyperfine field of that order, which would split it.", "The remaining notes are on the crystal's structure and ground state.", "r²SCAN leaves the 4f electron of trivalent Ce at the Fermi level, which can make an insulator a metal. A partly filled 4f shell has several states in r²SCAN, and a calculation can end in one that is up to 0.1 eV per atom above the lowest.", "r²SCAN can give a metal moments that are too large, or that the real one lacks, and can choose the wrong order."], "caution": "The crystal's structure or ground state is in some doubt; see the notes after the results.", "values": {"sites": {"Ce1": {"Vzz_1e21_V_per_m2": null}, "Ce2": {"Vzz_1e21_V_per_m2": null}, "Ce3": {"Vzz_1e21_V_per_m2": null}, "Re1": {"Vzz_1e21_V_per_m2": 49.5, "asymmetry": 0.0, "Vzz_axis": "along c", "isotope": "187Re", "quadrupole_coupling_size_MHz": 2323, "highest_NQR_line_MHz": 697}, "Re2": {"Vzz_1e21_V_per_m2": 68.6, "asymmetry": 0.14, "Vzz_axis": "along c", "isotope": "187Re", "quadrupole_coupling_size_MHz": 3217, "highest_NQR_line_MHz": 961}, "C1": {"Vzz_1e21_V_per_m2": 1.79, "asymmetry": 0.48}, "C2": {"Vzz_1e21_V_per_m2": -2.82, "asymmetry": 0.57}, "C3": {"Vzz_1e21_V_per_m2": -4.32, "asymmetry": 0.35}, "C4": {"Vzz_1e21_V_per_m2": -2.92, "asymmetry": 0.11}}}, "structure": {"cell": {"a": 10.914, "c": 5.286}, "sites": [["Ce", "3f", 0.2077, 0, 0], ["Ce", "3f", 0.5791, 0, 0], ["Ce", "6k", 0.1872, 0.4606, 0.5], ["Re", "2c", "1/3", "2/3", 0], ["Re", "3g", 0.8502, 0, 0.5], ["C", "3g", 0.2123, 0, 0.5], ["C", "3g", 0.55, 0, 0.5], ["C", "3g", 0.6739, 0, 0.5], ["C", "6j", 0.1862, 0.4716, 0]], "relaxed_in": "r²SCAN", "starting_structure": "a calculated one from the Materials Project"}, "ground_state": {"method": "r²SCAN", "program": "dft", "energy_above_hull_meV_per_atom": 0, "magnetic_order": "ferromagnetic", "kind_of_order_is_decided_in_this_method": false}, "notes_on_the_results": {"notes": ["In 10²¹ V/m², Vzz comes out as +14.7 (asymmetry 0.74) at Ce1, +9.75 (asymmetry 0.24) at Ce2 and +13.5 (asymmetry 0.63) at Ce3. That isn't given as a value, since the f shell may be partly filled, and this calculation can't be relied on for which of its orbitals are filled.", "By Löwdin's projections, Re1's d orbitals hold 5.62 electrons, and dxy + dx²−y² − (dxz + dyz)/2 − dz² is −0.28, with z along the axis of Vzz; Re2's d orbitals hold 5.77 electrons, and dxy + dx²−y² − (dxz + dyz)/2 − dz² is −0.33, with z along the axis of Vzz. These counts move charge from anions to cations, so they compare only between sites with like neighbours, and to about 0.03 electron. A positive imbalance makes Vzz more positive, but uneven p orbitals, which aren't counted, often outweigh it.", "At C1, C2, C3 and C4, a coarser mesh of k-points may change the gradient by up to a quarter, or by 0.04 × 10²¹ V/m² where it is small.", "The remaining notes are on the crystal's structure and ground state.", "The magnetic order is undecided, since the lowest states are too close to rank with confidence.", "Spin–orbit coupling takes the ground state's density of states at the Fermi level from 0.68 to 0.87 per eV per atom. So large a change may come from a sharp peak, and is then unreliable."]}, "run_times": {"this_property": ["r²SCAN single point with electric field gradients, 2 runs (32 atoms, spin-polarised, 800 eV cutoff): 15 min (128 k-points) and 33 min (250 k-points) on 16 vCPUs (AMD EPYC).", "r²SCAN single point (32 atoms, 250 k-points, spin-polarised): 20 min on 16 vCPUs (AMD EPYC).", "Together these used 18 vCPU-hours."]}}